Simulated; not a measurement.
{"series": "Permittivity and gap: perovskite SrZrO₃ with 1 Bi for Sr in 8 formula units, made neutral, in the lowest arrangement found, stress-free", "what_changes": "what makes it neutral", "about": "These values are gathered from the members' own records, and the series may have further members that aren't given here. A pair of members is compared in the methods that have both. The methods disagree on it if two put it in opposite orders, each by more than any stated margin, and it's otherwise too close to tell if one is within that margin. Signs are counted likewise. A percentage is null where the mean size is within the margin. Agreement between methods doesn't show that they're right.", "quantities": [{"quantity": "1000 over the mean static permittivity", "methods_and_checks": ["DFT in VASP at 0 K, in small ordered cells, from structures that the learned potential PET-MAD proposed. Each functional has its own relaxations. A ferroelectric cell's permittivity is that of one frozen domain. So a dopant or strain that makes it more polar can lower it here, and yet raise it at room temperature, by bringing the Curie point nearer. No such permittivity has a check against measurements. Of the checks against measurements that bear on such cells, r²SCAN+rVV10 passed 2 and missed 1, as the members' records say. It missed the check of changes with doping and alloying. A doped cell is one arrangement in one shape of cell, either of which can decide the sign of a change."], "members": [{"member": "1 K for Sr", "note": "By formal charges, its ions' shifts give a polarisation in µC/cm² of 9 in r²SCAN+rVV10, 7.9 in PBEsol and 5.8 in the LDA. Its own record lists a doubt.", "r²SCAN+rVV10": 24.7, "PBEsol": 19.0, "LDA": 23.0}, {"member": "1 Li for Sr", "note": "By formal charges, its ions' shifts give a polarisation in µC/cm² of 17.1 in r²SCAN+rVV10, 11.8 in PBEsol and 12 in the LDA. The perovskite cell ends in another form in r²SCAN+rVV10 than in PBEsol and the LDA, so their values are for different structures, in which some distances differ by about 1.1 Å or more, even at one volume. Its own record lists a doubt.", "r²SCAN+rVV10": 19.3, "PBEsol": 24.2, "LDA": 28.3}, {"member": "1 Na for Sr", "note": "By formal charges, its ions' shifts give a polarisation in µC/cm² of 8.9 in r²SCAN+rVV10, 8.4 in PBEsol and 5.1 in the LDA. Its own record lists a doubt.", "r²SCAN+rVV10": 24.1, "PBEsol": 19.9, "LDA": 20.1}], "agreement": {"margin": 0.4, "all methods": {"on_each_member's_sign": {"agree": 3, "disagree": 0}, "on_each_pair's_order": {"agree": 0, "disagree": 3}}, "PBEsol against r²SCAN+rVV10": {"on_each_member's_sign": {"agree": 3, "disagree": 0}, "on_each_pair's_order": {"agree": 0, "disagree": 3}, "mean_difference": -1.67, "mean_absolute_difference_as_percent_of_the_mean_size": 21.7, "mean_absolute_difference_in_changes_between_members_as_percent_of_their_mean_size": 196.3}, "LDA against r²SCAN+rVV10": {"on_each_member's_sign": {"agree": 3, "disagree": 0}, "on_each_pair's_order": {"agree": 1, "disagree": 2}, "mean_difference": 1.1, "mean_absolute_difference_as_percent_of_the_mean_size": 21.6, "mean_absolute_difference_in_changes_between_members_as_percent_of_their_mean_size": 240.7}}}, {"quantity": "the permittivity between fields of ±1 MV/cm along the most polarisable axis", "methods_and_checks": ["DFT in VASP at 0 K, in small ordered cells, from structures that the learned potential PET-MAD proposed. Each functional has its own relaxations. For such cells it has no check against measurements. A doped cell is one arrangement in one shape of cell, either of which can decide the sign of a change."], "members": [{"member": "1 K for Sr", "note": "The field switches it in PBEsol. Its own record lists a doubt.", "r²SCAN+rVV10": 41.4, "PBEsol": 118.0, "LDA": 69.9}, {"member": "1 Li for Sr", "note": "The field switches it in r²SCAN+rVV10. The perovskite cell ends in another form in r²SCAN+rVV10 than in PBEsol and the LDA, so their values are for different structures, in which some distances differ by about 1.1 Å or more, even at one volume. Its own record lists a doubt.", "r²SCAN+rVV10": 126.0, "PBEsol": 46.9, "LDA": 38.5}, {"member": "1 Na for Sr", "note": "The field switches it in PBEsol. Its own record lists a doubt.", "r²SCAN+rVV10": 41.5, "PBEsol": 124.0, "LDA": 78.9}], "agreement": {"margin": 1.2, "all methods": {"on_each_member's_sign": {"agree": 3, "disagree": 0}, "on_each_pair's_order": {"agree": 0, "disagree": 2, "too_close_to_tell": 1}}, "PBEsol against r²SCAN+rVV10": {"on_each_member's_sign": {"agree": 3, "disagree": 0}, "on_each_pair's_order": {"agree": 0, "disagree": 2, "too_close_to_tell": 1}, "mean_difference": 26.7, "mean_absolute_difference_as_percent_of_the_mean_size": 114.0, "mean_absolute_difference_in_changes_between_members_as_percent_of_their_mean_size": 191.0}, "LDA against r²SCAN+rVV10": {"on_each_member's_sign": {"agree": 3, "disagree": 0}, "on_each_pair's_order": {"agree": 0, "disagree": 2, "too_close_to_tell": 1}, "mean_difference": -7.2, "mean_absolute_difference_as_percent_of_the_mean_size": 73.4, "mean_absolute_difference_in_changes_between_members_as_percent_of_their_mean_size": 147.6}}}, {"quantity": "the gap, in eV", "methods_and_checks": ["DFT in VASP at 0 K, in small ordered cells, from structures that the learned potential PET-MAD proposed. Each functional has its own relaxations, but for the hybrids and any G₀W₀, which are on the r²SCAN+rVV10 structures. Of the checks against measurements that bear on such cells, HSE06 passed 1 and missed none, as the members' records say. A doped cell is one arrangement in one shape of cell, either of which can decide the sign of a change."], "members": [{"member": "1 K for Sr", "note": "Its own record lists a doubt.", "r²SCAN+rVV10": 4.07, "PBEsol": 3.56, "LDA": 3.58, "HSE06": 5.05, "dielectric-dependent hybrid": 5.42}, {"member": "1 Li for Sr", "note": "The perovskite cell ends in another form in r²SCAN+rVV10 than in PBEsol and the LDA, so their values are for different structures, in which some distances differ by about 1.1 Å or more, even at one volume. Its own record lists a doubt.", "r²SCAN+rVV10": 4.05, "PBEsol": 3.65, "LDA": 3.63, "HSE06": 5.0, "dielectric-dependent hybrid": 5.38}, {"member": "1 Na for Sr", "note": "Its own record lists a doubt.", "r²SCAN+rVV10": 4.03, "PBEsol": 3.54, "LDA": 3.55, "HSE06": 4.98, "dielectric-dependent hybrid": 5.35}], "agreement": {"margin": 0.02, "all methods": {"on_each_member's_sign": {"agree": 3, "disagree": 0}, "on_each_pair's_order": {"agree": 0, "disagree": 1, "too_close_to_tell": 2}}, "PBEsol against r²SCAN+rVV10": {"on_each_member's_sign": {"agree": 3, "disagree": 0}, "on_each_pair's_order": {"agree": 0, "disagree": 0, "too_close_to_tell": 3}, "mean_difference": -0.467, "mean_absolute_difference_as_percent_of_the_mean_size": 11.5, "mean_absolute_difference_in_changes_between_members_as_percent_of_their_mean_size": 275.0}, "LDA against r²SCAN+rVV10": {"on_each_member's_sign": {"agree": 3, "disagree": 0}, "on_each_pair's_order": {"agree": 1, "disagree": 0, "too_close_to_tell": 2}, "mean_difference": -0.463, "mean_absolute_difference_as_percent_of_the_mean_size": 11.4, "mean_absolute_difference_in_changes_between_members_as_percent_of_their_mean_size": 175.0}, "HSE06 against r²SCAN+rVV10": {"on_each_member's_sign": {"agree": 3, "disagree": 0}, "on_each_pair's_order": {"agree": 1, "disagree": 0, "too_close_to_tell": 2}, "mean_difference": 0.96, "mean_absolute_difference_as_percent_of_the_mean_size": 23.7, "mean_absolute_difference_in_changes_between_members_as_percent_of_their_mean_size": 75.0}, "dielectric-dependent hybrid against r²SCAN+rVV10": {"on_each_member's_sign": {"agree": 3, "disagree": 0}, "on_each_pair's_order": {"agree": 1, "disagree": 0, "too_close_to_tell": 2}, "mean_difference": 1.33, "mean_absolute_difference_as_percent_of_the_mean_size": 32.9, "mean_absolute_difference_in_changes_between_members_as_percent_of_their_mean_size": 75.0}}}]}